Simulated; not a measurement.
{"material": "Pnma Co₂Si(100) on R-3c TeO₃(01-12)", "family": "metals on semiconductors and insulators", "design": {"substrate": "TeO3", "film": "Co2Si", "fit": 1}, "method": "One abrupt interface between two stoichiometric slabs in vacuum, at 0 K, with the film strained to the substrate. Indices are on the axes of each space group's standard setting. Each crystal was relaxed beforehand in r²SCAN+rVV10 in VASP. The learned potential PET-MAD ranked its faces and endings, and with D3 chose the arrangement, and but for magnetic metals and some other magnets set the film's thinning and inner displacements and each slab's far face, which DFT holds as they are. r²SCAN+rVV10 in our DFT code (PAW, 480 eV, dipole correction) relaxed up to 6 Å on each side of the interface, and the same atoms of each slab alone, for up to three pairs of endings. The values are those of the pair with the highest work of separation less the cost of its two cuts, which is the potential's less what the bare slabs gain in DFT. Band edges are those of the unstrained bulk crystals in HSE06, plus any spin–orbit shift from r²SCAN in VASP, lined up by the atoms' potentials in each slab's middle, and followed to the interface along any field there.", "check_against_measurements": {"summary": "The barriers were compared with published measurements on 249 pairs, whatever face was measured and with a pair's two barriers related by its measured gap, and were 0.45 eV off for electrons and 0.53 for holes (root mean square), with the largest misses on wide gaps. Their differences between two substrates under one metal beat predicting none, though for electrons only narrowly without the gaps of over 5 eV, but those between two metals on one substrate didn't: they were 0.44 eV off against 0.38, though 70% of those measured at 0.2 eV or more had the right sign. The works were compared with those of 62 pairs, mostly from liquid drops on ceramics or glass and then raised by 28% (the median by which the solid metals' calculated surface energies exceed their liquids' measured surface tensions), and were 0.76 J/m² too high on average, most of all on nitrides, SiC and diamond, and their differences were worse than predicting none (1.04 against 0.54 J/m²). The dipole is unchecked. Where two metals' barriers were calculated to differ by 0.65 eV or more, the measured difference was typically a third of that, so a ranking of metals is the calculation's, and may not hold in real contacts. The 25 electron barriers that were calculated at 0.6 eV or less, with 1.5 eV or more for holes, were 0.5 eV too low on average. About a fifth of the library was added after this comparison: most of its magnets, ordered alloys and semimetals, every crystal of over 24 atoms, and those with Pr, Nd or a noble gas. Eleven electron barriers with those metals, seven of them Cr's, were then 0.77 eV off, or 0.43 without Cr on BN, which was 2.2 eV too low. Three more were stopped unfinished.", "properties": {"electron barrier": {"bar": "missed, with an error in a change of substrate of 0.63 eV, against a bar of 0.40 and 1.31 for predicting no change", "least_change_taken_as_resolved": "0.65 eV"}, "hole barrier": {"bar": "missed, with an error in a change of substrate of 0.80 eV, against a bar of 0.40 and 1.71 for predicting no change", "least_change_taken_as_resolved": "0.8 eV"}}, "failed": {"a barrier's change between two metals on one substrate": "an error of 0.44 eV, against a bar of 0.40 and 0.38 for predicting no change", "work of separation": "an error in a change of 1.04 J/m², against a bar of 0.45 and 0.54 for predicting no change"}}, "known_limit": "Against measurements of liquid metals on crystals with a gap, this method's works of separation did worse than predicting no change. They are those of ideal, clean faces, and can be many times the measured ones, above all on diamond, SiC and nitrides. Our DFT code often warns that a k-mesh, which is shifted off Γ, lacks the crystal's symmetry. For 107 bulk crystals with that warning, the HSE06 gaps were within 0.1 eV of VASP's. Its effect on the slabs is untested.", "warnings": ["Co₂Si is taken to have no magnetic order, and so has no spin here, whether or not r²SCAN would give it a moment.", "Nothing tests how far the two crystals would react in time, or whether this interface could be grown. Other faces, endings or oxygen contents can give very different values."], "caution": "Some of these results are doubtful; see the notes after them.", "substrate": {"formula": "TeO3", "space_group": "R-3c", "lattice_lengths_A": [4.883, 4.883, 13.041], "face": "(01-12)", "cells_in_the_ending": 1, "outer_planes_before_relaxing": "O, O₂ at 1.3 Å, Te₂ at 1.8 Å, O₂ at 2.3 Å (the cut goes through a plane of O₂, and leaves it partly filled, with O)", "on_the_relaxed_bare_face": "each element's outermost atom lies at a depth of 0.0 Å for O and 1.7 Å for Te", "hse06_gap_eV": 3.15, "r2scan_rvv10_gap_without_spin_orbit_coupling_eV": 2.13, "spin_orbit_coupling_included": true, "bare_ionisation_energy_eV": 11.16, "bare_electron_affinity_eV": 8.01}, "film": {"formula": "Co2Si", "space_group": "Pnma", "lattice_lengths_A": [4.798, 3.659, 6.982], "face": "(100)", "cells_in_the_ending": 1, "outer_planes_before_relaxing": "Co, CoSi at 0.7 Å, CoSi at 1.3 Å, Co at 2.0 Å", "on_the_relaxed_bare_face": "each element's outermost atom lies at a depth of 0.0 Å for Co and 0.5 Å for Si", "note": "The lattice lengths are the unstrained crystal's, and the bare levels the strained film's.", "bare_work_function_eV": 4.39}, "fit": "2 cells of Co₂Si(100) on 2 of TeO₃(01-12), with [010] along [20-2-1], in 50.6 Å² and 156 atoms; the film is strained by +3.4% and −4.2% in the plane and +0.7% along its normal", "values": {"electron_barrier_eV": -0.17, "hole_barrier_eV": 3.32, "work_of_separation_J_per_m2": 4.48, "shortest_distance_across_A": 1.64, "interface_dipole_eV": -3.45}, "standard_errors": {"electron_barrier_eV": 0.2, "hole_barrier_eV": 0.2, "interface_dipole_eV": 0.2}, "definitions": {"electron_barrier_eV": "The substrate's conduction edge less the Fermi level.", "hole_barrier_eV": "The Fermi level less the substrate's valence edge.", "work_of_separation_J_per_m2": "The energy to part the interface into two relaxed slabs, with the film still strained.", "shortest_distance_across_A": "The shortest distance between an atom of the substrate and one of the film.", "interface_dipole_eV": "How far joining raises the film's levels against the substrate's, from where a common vacuum level puts them.", "standard_errors": "Rough allowances for tied endings, a field in a slab, charge in r²SCAN's bands or a semimetal's gap on the k-mesh. They aren't statistical, and leave out the method's own error."}, "search": ["the learned potential PET-MAD, with D3's dispersion, relaxed 96 placings of 3 pairs of endings, and has a work of separation of 4.80 J/m² for this one", "TeO₃ ends, before relaxing and in one cell of its face, in O, O₂ at 1.3 Å, Te₂ at 1.8 Å, O₂ at 2.3 Å (the cut goes through a plane of O₂, and leaves it partly filled, with O)", "Co₂Si ends, before relaxing and in one cell of its face, in Co, CoSi at 0.7 Å, CoSi at 1.3 Å, Co at 2.0 Å"], "other_endings": ["in the same DFT with Co₂Si ending in Co, Co at 0.4 Å, CoSi at 1.1 Å, CoSi at 1.7 Å, which ranks 0.73 J/m² behind: electron barrier −0.14 eV, hole barrier 3.29 eV, dipole −3.81 eV and work of separation 3.88 J/m², with a bare work function of 4.05 eV for Co₂Si and Si–O nearest across (its joined cell's furthest atom, of O, moved 0.87 Å; less sure, for charge in r²SCAN's own bands, a negative barrier, states deep in a bare slab's gap and the start of a reaction or of mixing)", "in the same DFT with Co₂Si ending in CoSi, CoSi at 0.7 Å, Co at 1.4 Å, Co at 1.8 Å, which ranks 1.19 J/m² behind: electron barrier −0.19 eV, hole barrier 3.34 eV, dipole −3.08 eV and work of separation 3.43 J/m², with a bare work function of 4.74 eV for Co₂Si and Si–O nearest across (its joined cell's furthest atom, of O, moved 0.85 Å; less sure, for charge in r²SCAN's own bands, a negative barrier, states deep in a bare slab's gap and the start of a reaction or of mixing)"], "bonding": "shortest distance across 1.64 Å (Si–O, the film's atom first); contacts within 1.17 times their covalent radii and 0.7 Å of both atoms' shortest: Si–O 7.9 per nm² at 1.64–1.78 Å, Co–O 15.8 per nm² at 1.85–1.97 Å", "structure": {"cell_A": [[4.883, 5.181, 0.0], [-4.883, 5.181, 0.0], [0.0, 0.0, 48.0]], "symbols": "O O O Te Te O O O O O O Te Te O O O O O O Te Te O O O O O O Te Te O O O O O O Te Te O O O O O O Te Te O O O O O O Te Te O O O O O O Te Te O O O O O O Te Te O O O O O O Te Te O O O O O O Te Te O O O O O O Te Te O O O Co Co Si Si Co Co Co Co Si Si Co Co Co Co Si Si Co Co Co Co Si Si Co Co Co Co Si Si Co Co Co Co Si Si Co Co Co Co Si Si Co Co Co Co Si Si Co Co Co Co Si Si Co Co Co Co Si Si Co Co", "substrate_atoms": 96, "positions_from_the_learned_potential_A": [[1.81, 4.13, 7.21], [4.14, 5.04, 8.48], [-1.41, 7.6, 8.38], [2.45, 4.05, 8.88], [-0.01, 1.45, 9.23], [0.91, 3.06, 9.61], [-3.23, 5.75, 9.52], [-0.8, 6.47, 10.92], [3.14, 3.9, 10.75], [1.57, 2.1, 12.09], [0.86, 4.71, 12.08], [0.0, 1.15, 12.67], [2.44, 3.75, 12.59], [-1.56, 5.37, 13.14], [-0.88, 7.96, 13.14], [1.76, 3.6, 14.42], [0.69, 1.01, 14.42], [4.01, 4.43, 15.69], [-1.56, 7.02, 15.69], [2.44, 3.46, 16.19], [0.0, 0.87, 16.19], [0.88, 2.49, 16.69], [1.56, 5.08, 16.69], [-0.69, 5.9, 17.96], [-1.76, 8.5, 17.96], [-3.32, 6.73, 19.24], [0.88, 4.14, 19.24], [-0.0, 0.58, 19.74], [2.44, 3.17, 19.74], [3.32, 4.79, 20.24], [-0.88, 7.38, 20.24], [1.76, 3.02, 21.51], [-4.2, 5.62, 21.51], [-0.88, 9.03, 22.79], [-1.56, 6.44, 22.79], [2.43, 2.88, 23.27], [0.0, 0.3, 23.28], [0.88, 1.91, 23.88], [1.58, 4.5, 23.86], [-0.62, 5.33, 25.14], [-1.71, 7.91, 25.1], [-3.14, 5.75, 26.35], [0.9, 3.38, 26.45], [0.01, 10.28, 26.81], [-2.37, 7.57, 26.83], [3.35, 4.22, 27.58], [0.75, 7.04, 28.76], [1.22, 4.6, 29.08], [-3.07, 4.13, 7.21], [-0.75, 5.04, 8.48], [-1.41, 2.42, 8.38], [-2.43, 4.05, 8.88], [-0.01, 6.63, 9.23], [0.91, 8.24, 9.61], [1.65, 5.75, 9.52], [-0.8, 1.29, 10.92], [-1.75, 3.9, 10.75], [1.57, 7.28, 12.09], [-4.03, 4.71, 12.08], [0.0, 6.33, 12.67], [-2.44, 3.75, 12.59], [3.32, 5.37, 13.14], [-0.88, 2.78, 13.14], [-3.13, 3.6, 14.42], [0.69, 6.19, 14.42], [-0.88, 4.43, 15.69], [-1.56, 1.84, 15.69], [-2.44, 3.46, 16.19], [-0.0, 6.05, 16.19], [0.88, 7.67, 16.69], [-3.32, 5.08, 16.69], [4.2, 5.9, 17.96], [-1.76, 3.31, 17.96], [1.56, 6.73, 19.24], [0.88, 9.32, 19.24], [0.0, 5.76, 19.74], [-2.44, 3.17, 19.74], [-1.56, 4.79, 20.24], [-0.88, 2.2, 20.24], [1.76, 8.21, 21.51], [0.69, 5.62, 21.51], [-0.88, 3.85, 22.79], [3.32, 6.44, 22.79], [-2.45, 2.89, 23.27], [0.01, 5.48, 23.28], [0.88, 7.09, 23.86], [-3.33, 4.5, 23.87], [4.12, 5.39, 25.12], [-1.75, 2.8, 25.11], [1.78, 6.01, 26.38], [0.57, 8.49, 26.35], [0.16, 5.11, 26.87], [2.33, 7.8, 26.83], [-1.57, 4.05, 28.88], [-0.52, 1.56, 27.68], [-4.11, 4.95, 28.81], [1.69, 8.06, 40.79], [3.41, 6.25, 40.24], [0.08, 9.73, 40.24], [1.31, 5.86, 39.83], [-0.26, 7.55, 39.53], [3.0, 4.09, 39.03], [1.99, 7.7, 38.55], [0.33, 9.48, 37.92], [3.61, 6.01, 37.86], [-0.05, 7.33, 37.27], [1.54, 5.59, 37.23], [3.19, 3.83, 36.59], [1.74, 8.04, 36.16], [3.39, 6.27, 35.57], [0.1, 9.72, 35.44], [1.32, 5.84, 34.94], [-0.27, 7.56, 34.81], [2.94, 4.17, 34.2], [1.99, 7.7, 33.78], [0.32, 9.48, 33.17], [3.61, 6.02, 33.07], [-0.05, 7.32, 32.54], [1.54, 5.61, 32.35], [3.22, 3.82, 31.81], [1.76, 8.05, 31.4], [3.37, 6.18, 30.82], [0.08, 9.75, 30.45], [1.34, 6.04, 29.95], [-0.32, 7.61, 30.21], [2.94, 3.98, 29.45], [-0.75, 5.47, 40.79], [0.97, 3.66, 40.24], [-2.36, 7.14, 40.24], [-1.13, 3.27, 39.83], [-2.71, 4.96, 39.53], [0.55, 1.5, 39.03], [-0.45, 5.11, 38.55], [-2.12, 6.89, 37.92], [1.17, 3.42, 37.86], [-2.5, 4.74, 37.27], [-0.9, 3.0, 37.23], [0.75, 1.24, 36.59], [-0.7, 5.45, 36.16], [0.95, 3.68, 35.57], [-2.34, 7.13, 35.44], [-1.12, 3.24, 34.94], [-2.71, 4.97, 34.8], [0.51, 1.58, 34.19], [-0.45, 5.1, 33.77], [-2.13, 6.9, 33.16], [1.18, 3.45, 33.02], [-2.51, 4.76, 32.5], [-0.9, 3.0, 32.42], [0.75, 1.19, 31.75], [-0.68, 5.4, 31.41], [0.92, 3.61, 30.73], [-2.37, 7.15, 30.68], [-1.12, 3.1, 30.12], [-2.62, 5.06, 30.04], [0.44, 1.55, 29.37]], "relaxed_positions_A": [[1.81, 4.13, 7.21], [4.14, 5.04, 8.48], [-1.41, 7.6, 8.38], [2.45, 4.05, 8.88], [-0.01, 1.45, 9.23], [0.91, 3.06, 9.61], [-3.23, 5.75, 9.52], [-0.8, 6.47, 10.92], [3.14, 3.9, 10.75], [1.57, 2.1, 12.09], [0.86, 4.71, 12.08], [0.0, 1.15, 12.67], [2.44, 3.75, 12.59], [-1.56, 5.37, 13.14], [-0.88, 7.96, 13.14], [1.76, 3.6, 14.42], [0.69, 1.01, 14.42], [4.01, 4.43, 15.69], [-1.56, 7.02, 15.69], [2.44, 3.46, 16.19], [0.0, 0.87, 16.19], [0.88, 2.49, 16.69], [1.56, 5.08, 16.69], [-0.69, 5.9, 17.96], [-1.76, 8.5, 17.96], [-3.32, 6.73, 19.24], [0.88, 4.14, 19.24], [0.0, 0.58, 19.74], [2.44, 3.17, 19.74], [3.32, 4.79, 20.24], [-0.88, 7.38, 20.24], [1.76, 3.02, 21.51], [-4.2, 5.62, 21.51], [-0.88, 9.03, 22.79], [-1.56, 6.44, 22.79], [2.44, 2.88, 23.29], [-0.01, 0.29, 23.29], [0.87, 1.9, 23.82], [1.57, 4.5, 23.8], [-0.58, 5.31, 25.11], [-1.75, 7.91, 25.06], [-3.15, 5.8, 26.37], [0.98, 3.38, 26.44], [0.02, 10.31, 26.82], [-2.29, 7.55, 26.89], [3.35, 4.24, 27.53], [0.78, 7.06, 28.7], [1.18, 4.63, 29.02], [-3.07, 4.13, 7.21], [-0.75, 5.04, 8.48], [-1.41, 2.42, 8.38], [-2.43, 4.05, 8.88], [-0.01, 6.63, 9.23], [0.91, 8.24, 9.61], [1.65, 5.75, 9.52], [-0.8, 1.29, 10.92], [-1.75, 3.9, 10.75], [1.57, 7.28, 12.09], [-4.03, 4.71, 12.08], [0.0, 6.33, 12.67], [-2.44, 3.75, 12.59], [3.32, 5.37, 13.14], [-0.88, 2.78, 13.14], [-3.13, 3.6, 14.42], [0.69, 6.19, 14.42], [-0.88, 4.43, 15.69], [-1.56, 1.84, 15.69], [-2.44, 3.46, 16.19], [0.0, 6.05, 16.19], [0.88, 7.67, 16.69], [-3.32, 5.08, 16.69], [4.2, 5.9, 17.96], [-1.76, 3.31, 17.96], [1.56, 6.73, 19.24], [0.88, 9.32, 19.24], [0.0, 5.76, 19.74], [-2.44, 3.17, 19.74], [-1.56, 4.79, 20.24], [-0.88, 2.2, 20.24], [1.76, 8.21, 21.51], [0.69, 5.62, 21.51], [-0.88, 3.85, 22.79], [3.32, 6.44, 22.79], [-2.44, 2.89, 23.29], [0.0, 5.47, 23.29], [0.88, 7.09, 23.81], [-3.34, 4.5, 23.82], [4.15, 5.4, 25.1], [-1.81, 2.8, 25.11], [1.74, 6.02, 26.36], [0.57, 8.53, 26.33], [0.19, 5.05, 26.88], [2.28, 7.79, 26.87], [-1.61, 4.05, 28.84], [-0.56, 1.59, 27.64], [-4.11, 4.97, 28.75], [1.7, 8.05, 40.78], [3.43, 6.24, 40.23], [0.1, 9.72, 40.23], [1.32, 5.85, 39.82], [-0.25, 7.54, 39.52], [3.01, 4.08, 39.03], [2.0, 7.69, 38.54], [0.34, 9.47, 37.91], [3.62, 6.0, 37.85], [-0.04, 7.32, 37.26], [1.55, 5.58, 37.22], [3.21, 3.82, 36.58], [1.75, 8.03, 36.15], [3.41, 6.26, 35.56], [0.12, 9.71, 35.43], [1.34, 5.82, 34.93], [-0.25, 7.54, 34.8], [2.95, 4.15, 34.19], [2.0, 7.66, 33.75], [0.32, 9.46, 33.17], [3.6, 6.0, 33.05], [-0.04, 7.31, 32.53], [1.53, 5.59, 32.29], [3.24, 3.82, 31.79], [1.77, 8.07, 31.37], [3.37, 6.18, 30.79], [0.06, 9.77, 30.34], [1.34, 6.04, 29.92], [-0.31, 7.6, 30.18], [2.9, 3.94, 29.4], [-0.74, 5.46, 40.78], [0.98, 3.65, 40.23], [-2.35, 7.13, 40.23], [-1.12, 3.26, 39.82], [-2.69, 4.95, 39.52], [0.57, 1.49, 39.03], [-0.44, 5.1, 38.54], [-2.1, 6.88, 37.91], [1.18, 3.41, 37.85], [-2.48, 4.73, 37.26], [-0.89, 2.99, 37.22], [0.76, 1.23, 36.58], [-0.69, 5.44, 36.15], [0.96, 3.67, 35.56], [-2.33, 7.12, 35.43], [-1.11, 3.23, 34.93], [-2.69, 4.96, 34.79], [0.51, 1.58, 34.17], [-0.43, 5.08, 33.76], [-2.13, 6.89, 33.15], [1.19, 3.43, 32.98], [-2.5, 4.74, 32.5], [-0.9, 2.98, 32.4], [0.76, 1.16, 31.74], [-0.69, 5.41, 31.41], [0.89, 3.65, 30.71], [-2.38, 7.17, 30.66], [-1.13, 3.1, 30.09], [-2.62, 5.06, 30.03], [0.44, 1.6, 29.34]], "largest_force_eV_per_A": 0.022}, "notes_on_the_results": {"warnings": ["Alone, the slab of TeO₃ has states deep in its gap, as a face that isn't fully reconstructed does. Its bare levels, the dipole and the work may therefore be far from a real surface's, and so may the line-up where the crystals hardly bond.", "The Fermi level has reached r²SCAN's own conduction band, whose carriers hold it back, so the barriers are less sure. The edges are read just behind the relaxed atoms.", "A negative barrier's size isn't reliable, since the edges were corrected after the charge had settled, and the k-mesh misses the band's extremum. It means that there is little or no barrier, and that the other is about the gap.", "The joined cell has rearranged, moving an atom of O in TeO₃ by 2.2 Å, and another search could end elsewhere.", "The crystals have begun to react or mix, and the values include that. These atoms have lost at least half of their shortest bonds to their own crystal, and are bonded to the other: 2 O of TeO₃ (from Te to Si).", "Co₂Si relaxed to a volume 6% under that of the measured structure from which it started."]}, "run_times": ["structure search with the learned potential PET-MAD and D3 (156 atoms): 587 s on 16 vCPUs (AMD EPYC).", "r²SCAN+rVV10 potentials and edges of a bulk crystal in our DFT code (8 atoms): 7 s on 16 vCPUs (Intel Xeon).", "HSE06 band edges of a bulk crystal in our DFT code (8 atoms): 11 s on 16 vCPUs (AMD EPYC).", "r²SCAN+rVV10 relaxation of a slab in our DFT code, 7 runs (60 to 156 atoms): 77 to 748 s each on 16 vCPUs (AMD EPYC, Intel Xeon).", "r²SCAN+rVV10 single point of a slab in our DFT code, 3 runs (156 atoms): 385 to 526 s each on 60 vCPUs (AMD EPYC, Intel Xeon).", "r²SCAN+rVV10 single point of a slab in our DFT code, 4 runs (60 to 96 atoms): 118 to 184 s each on 16 vCPUs (AMD EPYC, Intel Xeon)."]}